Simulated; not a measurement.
{"formula": "Sr2Cu4GaSi3", "space_group": "P-4m2", "property": "electric field gradients and quadrupole couplings", "method": {"name": "r²SCAN", "program": "dft", "known_error": "In our tests on 74 crystals, 83 quadrupole couplings of various elements lay typically 10% from the measured ones, and within 25% four times in five, though small ones can be far off."}, "caution": "Some of these results are doubtful; see the notes after them.", "values": {"sites": null}, "structure": {"cell": {"a": 4.165, "c": 10.097}, "sites": [["Sr", "2g", 0, 0.5, 0.2452], ["Cu", "1a", 0, 0, 0], ["Cu", "1b", 0.5, 0.5, 0], ["Cu", "2g", 0, 0.5, 0.633], ["Ga", "1c", 0.5, 0.5, 0.5], ["Si", "1d", 0, 0, 0.5], ["Si", "2g", 0, 0.5, 0.8775]], "relaxed_in": "r²SCAN", "starting_structure": "a calculated one from the Alexandria database"}, "ground_state": {"method": "r²SCAN", "program": "dft", "energy_above_hull_meV_per_atom": 57, "magnetic_order": "none"}, "notes_on_the_results": {"notes": ["The gradients are for atoms at rest. Vzz is the tensor's principal value of largest size, in 10²¹ V/m², and η its asymmetry. C_Q is the size of eQVzz/h, for ⁶³Cu, which has spin 3/2 and Q = −220 mb (Stone, IAEA, INDC(NDS)-0833, 2021). A site's number counts its element's sites in the structure's order. None is given as a value, since a gradient at Cu didn't settle.", "The gradient at Cu1 didn't settle, since its Vzz of about +0.13 changes by 0.06 on a coarser mesh of k-points.", "At Cu2, Vzz = +0.24 along c and η = 0, so ⁶³Cu has C_Q = 1.28 MHz and its NQR line at 0.640 MHz. A coarser mesh of k-points changes it by 18%.", "At Cu3, Vzz = +1.50 at right angles to c and η = 0.69, so ⁶³Cu has C_Q = 8.00 MHz and its NQR line at 4.31 MHz.", "By Löwdin's projections, Cu2's d orbitals hold 9.67 electrons, and dxy + dx²−y² − (dxz + dyz)/2 − dz² is 0.00, with z along the axis of Vzz; Cu3's d orbitals hold 9.68 electrons, and dxy + dx²−y² − (dxz + dyz)/2 − dz² is 0.00, with z along the axis of Vzz. These counts move charge from anions to cations, so they compare only between sites with like neighbours, and to about 0.03 electron. A positive imbalance makes Vzz more positive, but uneven p orbitals, which aren't counted, often outweigh it.", "Vzz at other sites: Sr +2.41, Ga −6.11, Si1 −3.37, Si2 +1.04.", "At another element's site that isn't called unsure, a coarser mesh of k-points may change the gradient by up to a quarter, or by 0.04 × 10²¹ V/m² where it is small."]}, "run_times": {"this_property": ["r²SCAN single point with electric field gradients (10 atoms, 2,250 k-points): 28 s on 16 vCPUs (AMD EPYC).", "r²SCAN single point with electric field gradients (10 atoms, 1,024 k-points): 56 s on 4 vCPUs (AMD EPYC).", "r²SCAN single point (10 atoms, 486 k-points): 38 s on 4 vCPUs (AMD EPYC).", "Together these used 14 vCPU-minutes."]}}